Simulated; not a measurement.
{"formula": "SrCo2Fe(PO4)3", "space_group": "Imma", "property": "refractive index and optical absorption", "method": {"name": "r²SCAN+U by independent particles, moved to HSE06's gap, without excitons, local fields, phonons or spin–orbit coupling", "program": "dft", "known_error": "We have no test on magnets, and in our tests on 54 other crystals with direct gaps over 1.2 eV, it missed the refractive index measured below the gap by 3% on average."}, "notes": ["In a magnet one shift for all transitions is crude, and those within an ion's own shell, which colour many such crystals, are missing.", "The onsets share the error of HSE06's gap. In our tests on 44 magnetic insulators of 3d metals, HSE06 missed the measured gap, mostly an edge of absorption, by 0.7 eV on average, and was usually too wide.", "The remaining notes are on the crystal's structure and ground state.", "In our tests on oxides, the gap in r²SCAN with a U missed measured ones by 0.5 eV on average, and was about as often too wide as too narrow.", "r²SCAN+U can choose the wrong magnetic order, or give one to a crystal that really has none."], "structure": {"cell": {"a": 10.425, "b": 13.293, "c": 6.563}, "sites": [["Sr", "4e", 0, 0.25, 0.4041], ["Co", "8g", 0.25, 0.6329, 0.25], ["Fe", "4a", 0, 0, 0], ["P", "4e", 0, 0.25, 0.9102], ["P", "8g", 0.25, 0.0722, 0.25], ["O", "8h", 0, 0.1564, 0.046], ["O", "8i", 0.1172, 0.25, 0.765], ["O", "16j", 0.1386, 0.0043, 0.7957], ["O", "16j", 0.2105, 0.1359, 0.4323]], "relaxed_in": "r²SCAN+U (U = 2.3 eV on Co and 2.5 eV on Fe)", "starting_structure": "a calculated one from the Materials Cloud three-dimensional crystals database, as copied in the data set Massive Atomic Diversity"}, "values": {"refractive_index_at_long_wavelengths": 1.77, "electronic_permittivity": 3.14, "refractive_index_at_589_nm": 1.82, "refractive_index_at_589_nm_by_polarisation": {"along a": 1.84, "along b": 1.8, "along c": 1.82}, "birefringence_at_long_wavelengths": 0.023, "birefringence_at_589_nm": 0.048, "abbe_number": null, "onset_of_direct_absorption_at_1_per_μm_eV": 3.03, "onset_above_band_gap_eV": 0.38, "onset_of_direct_absorption_at_10_per_μm_eV": 3.55, "direct_absorption_at_589_nm_per_μm": 0, "efficiency_of_an_ideal_solar_cell_0.5_μm_thick_by_direct_absorption_percent": 4.5}, "ground_state": {"method": "r²SCAN+U", "program": "dft", "energy_above_hull_meV_per_atom": 0, "magnetic_order": "antiferromagnetic"}, "notes_on_the_results": {"notes": ["Every transition is moved up by 0.85 eV, which makes the least direct gap 2.66 eV, as in HSE06. That is also its band gap.", "The transition across r²SCAN+U's least direct gap is forbidden or nearly so: its Kane energy 2|p|²/m is under 0.01 eV. No transition at that point up to 3.0 eV higher has a mean Kane energy of 1 eV.", "Direct absorption that is under 1 per μm, but can still matter in a thick piece, begins at the least direct gap of 2.66 eV.", "Some polarisation reaches 1 per μm at 3.01 eV, and at 3.19 eV all of them do, a spread of 0.18 eV. By axis, it is first reached at 3.01 eV along a, 3.19 eV along b and 3.05 eV along c.", "Up to 10 eV, the mean ε₂, smoothed, has peaks of 0.94 at 3.5 eV, 0.96 at 4.8 eV and 0.91 at 5.5 eV.", "The mean index rises by 0.0483 from 656 to 486 nm, for an Abbe number of 17.0, which doesn't count, since the crystal absorbs at or near those wavelengths.", "Sunlight (AM1.5G) offers 4.4 mA/cm² above the band gap of 2.66 eV, of which a film 500 nm thick on a mirror, with no reflection at its front, absorbs 2.1. With only the radiative loss of a perfect absorber with that gap, a film's efficiency would be 4.5%."]}, "run_times": {"this_property": ["HSE06 single point with band energies (76 atoms, 4 k-points, bands at 3 k-points, spin-polarised): 90 s on 32 vCPUs (AMD EPYC).", "r²SCAN+U single point with independent-particle optics (76 atoms, 48 k-points, 285 empty bands, spin-polarised): 60 min on 32 vCPUs (AMD EPYC).", "r²SCAN+U single point with independent-particle optics (76 atoms, 48 k-points, 1 k-point for the optics, 183 empty bands, spin-polarised): 3.9 min on 16 vCPUs (AMD EPYC).", "Together these used 34 vCPU-hours."]}}